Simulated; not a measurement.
{"title": "Selective deposition: binding and first reactions of MoOF₄ [tetrafluorooxomolybdenum] on amorphous TiO₂ with 4.1 OH per nm²", "notation": "A star marks what is bound to the surface.", "series": [{"series": "Selective deposition: MoOF₄ [tetrafluorooxomolybdenum] on each surface", "what_changes": "the surface"}, {"series": "Selective deposition: each precursor on amorphous TiO₂ with 4.1 OH per nm²", "what_changes": "the precursor"}], "method": {"slab": "The slab is a free film of fixed area, which a learned potential quenched from the melt and r²SCAN+rVV10 relaxed. Its lower part is held, and its back is bare. r²SCAN+rVV10 chose the places of three split water molecules on top, and found none of the potential's annealed forms lower. For this record DFT relaxed all but the 47 held atoms of the slab's 117 (Ti₃₆H₆O₇₅), in a periodic cell of 13.00 by 13.00 Å at 120° (1.46 nm²) that is 30 Å high.", "dft": "Plane-wave PAW DFT, with a cutoff of 570 eV (around which the plane waves fade out), the Γ point alone, Gaussian smearing of 0.01 eV and a dipole correction. Each gas is one molecule in a box, at the same cutoff. Structures were converged on r²SCAN+rVV10's own forces, to 0.03 eV/Å unless a doubt says otherwise, by our optimiser, in which a learned potential only chooses the next point. Each energy is then a single point with a search for lower electronic states, magnetic ones included. The values in HSE06-D3(BJ), optB88-vdW, rev-vdW-DF2 and ωB97M-V are such single points on r²SCAN+rVV10's structures, and not those methods' own minima or saddles.", "search_for_poses": "Poses of the whole molecule were proposed by the learned potential PET-MAD-S 1.6.0 and another learned potential, from 208 starts and by brief heating. DFT relaxed 7 of the lowest. The bound state is the lowest that stayed whole, of those and of the reactions' own starts, and a lower one may exist.", "search_for_reactions": "The sorts of reaction were chosen by rule, from the molecule's groups and the face's sites. Each was searched with the potential PET-MAD (PET-MAD-S 1.6, learned from r²SCAN without spin), with D3(BJ) added, from many docked starts at a few sites of each kind and from the lowest poses, by climbing from half-made bonds and by driving them. A second search with a learned potential proposed further paths. DFT followed the likeliest paths of the likeliest sorts, going by their tops and by how firmly their products are held. A product is its own path's, and a lower one may lie at another site. A saddle has a negative curvature in DFT, and was followed down on both sides. No barrier was searched for between the gas, the bound state and a path's own start, unless its outcome or doubts say so. A lower path, or another reaction altogether, may exist.", "warnings": "The optimiser's points go through the program's interface for dynamics, which can warn of a trajectory's energy whenever the search jumps to an unrelated structure. A real change of electronic state at a given structure shows against its single point, and is then listed as a doubt.", "states": "All of these are r²SCAN+rVV10's, unless a key names another method. An atom's number is its place in the cell, and a bonded neighbour is any atom within about 1.3 times the sum of the covalent radii, which at a saddle can be a mere contact. Energies count from the surface before the step, with any arriving gas far away. An imaginary wavenumber is from DFT's curvature along a direction that the optimiser's model gave, so its size is a lower limit. A slab's gap and edges are those of the whole thin slab at its k-points, surface states and underside included, so they aren't the material's own. Where a molecule has no bound empty level, its LUMO is a state of its box. The dipole is the whole cell's, and is positive where its positive end is on top. Lists of vibrations hold the other atoms still, and so can give a smaller imaginary one. Positions are those of the molecule and the atoms that hold it, with the vacuum along +z."}, "known_errors": ["This method's transition states missed our check against measurements: r²SCAN+rVV10 put 18 of 19, mostly of small molecules on silicon and metals, lower against the gas than experiments do, and was off by 0.38 eV on average (76% of their mean size, or 3.7 decades in a rate at 250 °C), and rev-vdW-DF2 by 0.30 eV (59%). A second check judged r²SCAN+rVV10's mean errors by pass marks that we fixed beforehand. Its measurements are mostly of small molecules, and its desorptions mostly of weakly bound ones, near 200 K. The 55 free-energy barriers to desorption from metals were 22% off, mostly too high, which passes, but is no better than guessing one value for all (rev-vdW-DF2 was 30% off, mostly too low, and misses). Without Au and Ag r²SCAN+rVV10's error is 32%, which would miss. The 31 on bare oxides and graphite were 18% off, which passes (rev-vdW-DF2 was 29% off, and misses). The 20 prefactors of desorption were 1.5 decades off, mostly too high, which only just passes, but is no better than guessing one value for all. The 16 free-energy barriers to a first reaction on metals were 26% off, mostly too low, which misses (rev-vdW-DF2 was 26% off, mostly too low, and misses). The 14 free-energy barriers to a layer's decomposition on metals were 51% off, mostly too high, which misses, and is no better than guessing one value for all (rev-vdW-DF2 was 50% off, and misses). The worst was four times too high, in a perfect layer that left its fragments no free site, and 3 more layers gave no value. The 10 chances that a precursor reacts at a collision were 4.2 decades off, too high in 8, which misses, and is no better than guessing one value for all (rev-vdW-DF2 was 4.0 decades off, too high in 8, and misses). About half of those references are our estimates from the dose that saturates a face, whereas the calculation is for its best site. The 12 chances that H₂ or CH₄ reacts at a collision with a metal were 1.6 decades off, too high in 12, which passes (rev-vdW-DF2 was 1.0 decades off, too high in 10, and passes). The 43 full layers' densities were 27% off, which misses. On metals the outcome was right for 42 of 43 molecules that react on heating, and 18 of 27 that leave whole, which misses. Another 5 of its slowest cases hadn't ended. No rate was checked for a precursor of Mo, Ru or Hf, on a native oxide, or for any precursor on a layer.", "In r²SCAN+rVV10, 39 bound states moved by 0.02 eV on average (1% of the binding), and by 0.2 eV at most. The tops of 34 fastest reactions moved by 0.11 eV (11% of the barrier): four were lower by 0.1 to 0.5 eV, and three were higher, the worst by 0.8 and 1.2 eV. Once a slower reaction's top fell by 0.5 eV, which made it the fastest. Both searches share their potentials and their rules for sites, so they can miss the same path.", "Outside the rates, energies are electronic ones, extrapolated to no smearing, with no zero-point, thermal or entropy terms and no spin–orbit coupling. They hold for this slab and coverage, and the slab's size wasn't varied for this case.", "The face is one ideal slab, without steps, defects or impurities other than any that its description names, and it carries one such molecule in each cell.", "These are calculated steps on ideal slabs, and no forecast of whether or where a film grows, even where the methods agree. A rule that we built on such steps called 22 of 50 published cases of selective deposition rightly (44%), where always saying “no selectivity” gets 25."], "binding": {"value": {"quantity": "adsorption energy, which is negative where it binds. With its sign turned it's the barrier to desorption, if none lies in the way of adsorption", "eV": {"r²SCAN+rVV10": -1.49, "HSE06-D3(BJ)": -1.38, "optB88-vdW": -1.3, "rev-vdW-DF2": -1.13, "ωB97M-V": -1.44}, "agreement": "The slab's 5 methods with dispersion agree on the sign, and span 0.36 eV, or 24% of r²SCAN+rVV10's value."}, "relaxed_poses_above_the_lowest_in_r²SCAN+rVV10_eV": "0.00, 0.04, 0.10, 0.12, 0.22, 0.23, 0.32. These are the relaxations' own energies, before any search for a lower magnetic state.", "held_by": "1 bond between its Mo and the face's O and 2 bonds between its F and the face's Ti", "shortest_distances_Å": {"its Mo to the face's O": 2.01, "its F to the face's Ti": 2.07}, "its_most_stretched_bond": "Mo–F, by 12%", "states": {"the surface alone": {"bonded_neighbours_Å": {"Ti100": "O11 1.80, O115 1.81, O89 1.87, O71 1.91, O50 2.20", "O115": "H116 0.96, Ti100 1.81"}, "bader_charges_e": {"Ti100": 2.33, "O115": -1.13}, "gap_eV": {"r²SCAN+rVV10": 3.22, "HSE06-D3(BJ)": 4.4}, "band_edges_from_the_vacuum_eV": {"r²SCAN+rVV10": {"highest_filled": -7.82, "lowest_empty": -4.6}, "HSE06-D3(BJ)": {"highest_filled": -8.55, "lowest_empty": -4.15}}, "dipole_e_Å": 0.3}, "the free molecule": {"bonded_neighbours_Å": {"Mo118": "O119 1.65, F122 1.84, F120 1.84, F121 1.84, F123 1.84", "F120": "Mo118 1.84"}, "bader_charges_e": {"Mo118": 3.0, "F120": -0.58}, "homo_lumo_gap_eV": {"r²SCAN+rVV10": 4.72, "HSE06-D3(BJ)": 6.05}}, "the bound molecule": {"bonded_neighbours_Å": {"Ti100": "O11 1.79, O89 1.87, O71 1.90, O50 2.05, O115 2.08, F120 2.07", "O115": "H116 0.96, Mo118 2.01, Ti100 2.08", "Mo118": "O119 1.66, O115 2.01, F122 1.83, F123 1.83, F121 1.94, F120 2.07", "F120": "Mo118 2.07, Ti100 2.07"}, "bader_charges_e": {"Ti100": 2.38, "O115": -1.17, "Mo118": 3.02, "F120": -0.71, "sum over the atoms from the gas": -0.19}, "gap_eV": {"r²SCAN+rVV10": 2.22, "HSE06-D3(BJ)": 3.22}, "dipole_e_Å": 0.1}}, "vibrations": {"method": "r²SCAN+rVV10, harmonic, with imaginary wavenumbers written as negative", "moving_atoms": "HF4MoO2", "zero_point_energy_less_the_reactants_eV": 0.06, "wavenumbers_per_cm": [3816, 1052, 876, 721, 700, 601, 522, 463, 428, 402, 347, 322, 300, 286, 273, 232, 211, 183, 138, 119, 107, 70, 60, 22]}, "positions_Å": "O11 -1.13 9.11 13.98; Ti28 2.65 10.04 15.72; O50 0.48 6.83 13.85; O71 -1.68 6.89 15.53; O89 1.40 8.93 15.11; Ti100 -0.28 8.14 15.23; O115 -0.87 9.45 16.73; H116 -1.26 10.32 16.60; Mo118 0.04 8.97 18.45; O119 -0.48 10.40 19.14; F120 0.41 7.48 17.07; F121 1.64 9.71 17.65; F122 1.18 8.24 19.68; F123 -1.33 7.88 18.99"}, "notes_on_the_binding": ["HSE06-D3(BJ)'s values are less sure, since the program warned of the bound molecule (dispersion reference change)."], "reactions": [{"sort": "exchange of its F with the face's O–H", "equation": "O–H* + MoOF₄ → O–MoOF₃* + HF, with that O pulled off the face in the product's settled form", "reacting_bonds": {"where_the_path's_search_began": "at an OH bonded to one Ti, with that group's own hydrogen", "bonds_to_form": ["H116–F120", "Mo118–O115"], "bonds_to_break": ["O115–H116"], "bonds_free_to_break_or_stay": ["Mo118–F120"]}, "outcome": "One saddle was found on the path. The product has a lower form, which DFT relaxed from another start, and the way to it wasn't calculated.", "values": [{"quantity": "barrier, from the bound molecule to the highest saddle", "eV": {"r²SCAN+rVV10": 0.64, "HSE06-D3(BJ)": 0.59, "optB88-vdW": 0.59, "rev-vdW-DF2": 0.55, "ωB97M-V": 0.72}, "agreement": "The slab's 5 methods with dispersion span 0.17 eV, or 27% of r²SCAN+rVV10's value."}, {"quantity": "energy of the highest saddle, from the reactants apart", "eV": {"r²SCAN+rVV10": -0.85, "HSE06-D3(BJ)": -0.79, "optB88-vdW": -0.71, "rev-vdW-DF2": -0.58, "ωB97M-V": -0.71}, "agreement": "The slab's 5 methods with dispersion agree on the sign, and span 0.27 eV, or 32% of r²SCAN+rVV10's value."}, {"quantity": "reaction energy with all the products on the surface, from the reactants apart", "eV": {"r²SCAN+rVV10": -0.99, "HSE06-D3(BJ)": -1.02, "optB88-vdW": -0.85, "rev-vdW-DF2": -0.72, "ωB97M-V": -0.9}, "agreement": "The slab's 5 methods with dispersion agree on the sign, and span 0.30 eV, or 30% of r²SCAN+rVV10's value."}, {"quantity": "reaction energy with the by-product in the gas, from the reactants apart", "eV": {"r²SCAN+rVV10": -0.41, "HSE06-D3(BJ)": -0.6, "optB88-vdW": -0.38, "rev-vdW-DF2": -0.29, "ωB97M-V": -0.45}, "agreement": "The slab's 5 methods with dispersion agree on the sign, and span 0.31 eV, or 76% of r²SCAN+rVV10's value."}, {"quantity": "the same, with the product in its settled form", "eV": {"r²SCAN+rVV10": -0.72, "HSE06-D3(BJ)": -0.85, "optB88-vdW": -0.63, "rev-vdW-DF2": -0.48, "ωB97M-V": -0.84}, "agreement": "The slab's 5 methods with dispersion agree on the sign, and span 0.37 eV, or 51% of r²SCAN+rVV10's value."}, {"quantity": "desorption energy of the by-product, which includes the surface's relaxation afterwards, with no barrier searched for", "eV": {"r²SCAN+rVV10": 0.58, "HSE06-D3(BJ)": 0.41, "optB88-vdW": 0.47, "rev-vdW-DF2": 0.42, "ωB97M-V": 0.45}, "agreement": "The slab's 5 methods with dispersion agree on the sign, and span 0.17 eV, or 29% of r²SCAN+rVV10's value."}], "notes": ["HSE06-D3(BJ)'s values are less sure, since the program warned of the path's start (dispersion reference change)."], "states": [{"state": "the path's start", "is": "a minimum", "energy_eV": -1.37, "lengths_Å": {"H116–F120": 2.36, "Mo118–O115": 2.02, "O115–H116": 0.97, "Mo118–F120": 2.1}, "bonded_neighbours_Å": {"O115": "H116 0.97, Mo118 2.02, Ti100 2.09", "H116": "O115 0.97", "Mo118": "O119 1.66, O115 2.02, F122 1.82, F121 1.83, F123 1.94, F120 2.10", "F120": "Ti28 2.03, Mo118 2.10"}, "bader_charges_e": {"O115": -1.17, "H116": 0.62, "Mo118": 3.01, "F120": -0.74, "sum over the atoms from the gas": -0.17}, "gap_eV": {"r²SCAN+rVV10": 2.05, "HSE06-D3(BJ)": 3.09}, "dipole_e_Å": 0.15, "other_bonds_since_the_reactants": "Ti28–F120 and Ti100–F123 formed"}, {"state": "the saddle", "is": "a saddle", "energy_eV": -0.85, "lengths_Å": {"H116–F120": 1.31, "Mo118–O115": 1.9, "O115–H116": 1.09, "Mo118–F120": 2.97}, "angles_deg": {"O115–H116–F120": 158, "Mo118–F120–H116": 49, "H116–O115–Mo118": 99, "F120–Mo118–O115": 52}, "imaginary_wavenumber_per_cm": 87, "bonded_neighbours_Å": {"O115": "H116 1.09, Mo118 1.90, Ti100 2.11", "H116": "O115 1.09", "Mo118": "O119 1.65, O115 1.90, F122 1.83, F121 1.83, F123 1.92", "F120": "Ti28 2.00"}, "bader_charges_e": {"O115": -1.14, "H116": 0.67, "Mo118": 2.94, "F120": -0.73}, "gap_eV": {"r²SCAN+rVV10": 1.87, "HSE06-D3(BJ)": 2.9}, "dipole_e_Å": 0.2, "other_bonds_since_the_reactants": "Ti28–F120 and Ti100–F123 formed"}, {"state": "the path's end", "is": "a minimum", "energy_eV": -0.99, "lengths_Å": {"H116–F120": 0.98, "Mo118–O115": 1.83, "O115–H116": 1.5, "Mo118–F120": 3.37}, "bonded_neighbours_Å": {"O115": "Mo118 1.83, Ti100 2.05", "H116": "F120 0.98", "Mo118": "O119 1.66, O115 1.83, F121 1.84, F122 1.84, F123 1.97", "F120": "H116 0.98, Ti28 2.21"}, "bader_charges_e": {"O115": -1.07, "H116": 0.73, "Mo118": 2.92, "F120": -0.76}, "gap_eV": {"r²SCAN+rVV10": 2.48, "HSE06-D3(BJ)": 3.55}, "dipole_e_Å": 0.06, "other_bonds_since_the_reactants": "Ti28–F120 and Ti100–F123 formed"}, {"state": "the surface after the step", "is": "a minimum", "lengths_Å": {"Mo118–O115": 1.79}, "bonded_neighbours_Å": {"O115": "Mo118 1.79, Ti100 1.97", "Mo118": "O119 1.66, O115 1.79, F121 1.84, F122 1.85, F123 2.01"}, "bader_charges_e": {"O115": -0.99, "Mo118": 2.9}, "gap_eV": {"r²SCAN+rVV10": 2.97, "HSE06-D3(BJ)": 4.04}, "band_edges_from_the_vacuum_eV": {"r²SCAN+rVV10": {"highest_filled": -8.18, "lowest_empty": -5.21}, "HSE06-D3(BJ)": {"highest_filled": -8.92, "lowest_empty": -4.88}}, "dipole_e_Å": 0.0, "other_bonds_since_the_reactants": "Ti100–F123 formed"}, {"state": "the leaving gas", "is": "a molecule of HF", "lengths_Å": {"H116–F120": 0.92}, "bonded_neighbours_Å": {"H116": "F120 0.92", "F120": "H116 0.92"}, "bader_charges_e": {"H116": 0.72, "F120": -0.72}, "homo_lumo_gap_eV": {"r²SCAN+rVV10": 9.74, "HSE06-D3(BJ)": 10.74}}, {"state": "the settled product", "bonded_neighbours_Å": {"O115": "Mo118 1.69", "Mo118": "O119 1.67, O115 1.69, O102 2.51, F121 1.86, F122 2.04, F123 2.12"}, "bader_charges_e": {"O115": -0.79, "Mo118": 2.81}, "gap_eV": {"r²SCAN+rVV10": 3.18, "HSE06-D3(BJ)": 4.35}, "dipole_e_Å": -0.23}], "vibrations_at_its_top": {"method": "r²SCAN+rVV10, harmonic, with imaginary wavenumbers written as negative", "moving_atoms": "HF4MoO2Ti", "zero_point_energy_less_the_reactants_eV": -0.01, "wavenumbers_per_cm": [1895, 1285, 1080, 1058, 727, 706, 673, 562, 486, 426, 413, 401, 321, 300, 297, 277, 249, 231, 207, 171, 129, 121, 105, 76, 65, 21, -46]}, "positions_Å": {"the saddle": "Ti28 2.61 10.03 15.85; Ti100 -0.26 8.08 15.14; O115 -0.44 8.77 17.13; H116 0.41 9.43 17.27; Mo118 0.07 7.37 18.31; O119 -1.23 6.38 18.52; F120 1.64 9.78 17.57; F121 -0.04 8.53 19.72; F122 1.53 6.58 19.09; F123 0.80 6.64 16.69", "the surface after the step": "Ti100 -0.26 8.14 15.32; O115 -0.65 8.81 17.13; Mo118 0.07 7.74 18.38; O119 -1.06 6.61 18.85; F121 0.04 8.96 19.75; F122 1.79 7.27 18.85; F123 0.66 6.78 16.71"}}, {"sort": "scission of its Mo–F bond", "equation": "MoOF₄ → MoOF₃* + F*", "reacting_bonds": {"where_the_path's_search_began": "with the molecule's Mo brought to an OH bonded to one Ti, and its F to a Ti atom bonded to five O, across the bond between those", "bonds_to_form": ["Mo118–O115", "F120–Ti100"], "bonds_to_break": ["Mo118–F120"], "bonds_free_to_break_or_stay": ["O115–Ti100"]}, "outcome": "Two saddles were found on the path.", "values": [{"quantity": "barrier, from the bound molecule to the highest later saddle", "eV": {"r²SCAN+rVV10": 0.48, "HSE06-D3(BJ)": 0.48, "optB88-vdW": 0.47, "rev-vdW-DF2": 0.47, "ωB97M-V": 0.5}, "agreement": "The slab's 5 methods with dispersion span 0.03 eV, or 6% of r²SCAN+rVV10's value."}, {"quantity": "energy of the highest later saddle, from the reactants apart", "eV": {"r²SCAN+rVV10": -1.01, "HSE06-D3(BJ)": -0.9, "optB88-vdW": -0.82, "rev-vdW-DF2": -0.66, "ωB97M-V": -0.94}, "agreement": "The slab's 5 methods with dispersion agree on the sign, and span 0.35 eV, or 35% of r²SCAN+rVV10's value."}, {"quantity": "energy of an earlier saddle, which the molecule crosses as it binds, from the reactants apart", "eV": {"r²SCAN+rVV10": -0.75, "HSE06-D3(BJ)": -0.78, "optB88-vdW": -0.67, "rev-vdW-DF2": -0.51, "ωB97M-V": -0.71}, "agreement": "The slab's 5 methods with dispersion agree on the sign, and span 0.27 eV, or 36% of r²SCAN+rVV10's value."}, {"quantity": "reaction energy with all the products on the surface, from the reactants apart", "eV": {"r²SCAN+rVV10": -1.43, "HSE06-D3(BJ)": -1.24, "optB88-vdW": -1.25, "rev-vdW-DF2": -1.05, "ωB97M-V": -1.36}, "agreement": "The slab's 5 methods with dispersion agree on the sign, and span 0.38 eV, or 27% of r²SCAN+rVV10's value."}], "notes": ["Where two minima follow each other on the path, the saddle between them wasn't located. They can differ in conformation or in bonding.", "HSE06-D3(BJ)'s values are less sure, since the program warned of intermediate 2 (dispersion reference change)."], "states": [{"state": "saddle 2", "is": "a saddle", "energy_eV": -1.01, "lengths_Å": {"Mo118–O115": 1.94, "F120–Ti100": 1.85, "Mo118–F120": 2.53, "O115–Ti100": 2.29}, "angles_deg": {"F120–Mo118–O115": 65, "Ti100–O115–Mo118": 113, "Mo118–F120–Ti100": 107, "O115–Ti100–F120": 72}, "imaginary_wavenumber_per_cm": 90, "bonded_neighbours_Å": {"Ti100": "O11 1.79, O89 1.88, O71 1.91, O50 2.09, O115 2.29, F120 1.85", "O115": "H116 0.97, Mo118 1.94, Ti100 2.29", "Mo118": "O119 1.65, O115 1.94, F122 1.84, F123 1.85, F121 1.90, F120 2.53", "F120": "Ti100 1.85, Mo118 2.53"}, "bader_charges_e": {"Ti100": 2.38, "O115": -1.14, "Mo118": 2.95, "F120": -0.67, "sum over the atoms from the gas": -0.16}, "gap_eV": {"r²SCAN+rVV10": 2.08, "HSE06-D3(BJ)": 3.08}, "dipole_e_Å": 0.15, "other_bonds_since_the_reactants": "Ti28–F121 formed"}, {"state": "the path's end", "is": "a minimum", "energy_eV": -1.43, "lengths_Å": {"Mo118–O115": 1.93, "F120–Ti100": 1.77, "Mo118–F120": 3.46, "O115–Ti100": 2.41}, "bonded_neighbours_Å": {"Ti100": "F120 1.77, O11 1.80, O71 1.91, O89 1.91, O50 2.14, O115 2.41", "O115": "H116 0.97, Mo118 1.93, Ti100 2.41", "Mo118": "O119 1.65, O115 1.93, O109 2.40, F122 1.84, F123 1.85, F121 1.94", "F120": "Ti100 1.77"}, "bader_charges_e": {"Ti100": 2.38, "O115": -1.12, "Mo118": 2.97, "F120": -0.63, "sum over the atoms from the gas": -0.16}, "gap_eV": {"r²SCAN+rVV10": 2.45, "HSE06-D3(BJ)": 3.46}, "dipole_e_Å": 0.15, "other_bonds_since_the_reactants": "Ti28–F121 and O109–Mo118 formed"}], "notes_on_the_results": {"doubts": ["The bound molecule, or a like form of it, lies on its path, past a saddle at -0.75 eV in r²SCAN+rVV10. That saddle counts in the rate from the gas and in desorption, though another way in might be lower. The top that is given is the highest after it, and its vibrations are estimated."]}}], "other_sorts_that_were_searched": [{"sort": "addition of the face's O–H to its oxo ligand", "equation": "O–H* + MoOF₄ → O–MoF₄(OH)*", "outcome": "The potential ranked it behind those above, so DFT didn't follow it."}], "rates": {"about": "Rates are by transition-state theory, from each named method's energies on r²SCAN+rVV10's structures, with a value for each temperature. The spread is the range of the methods' logarithms. rev-vdW-DF2 and optB88-vdW are close kin, so their agreement shows little. Gases are ideal, with their translation, rigid rotation, symmetry number and spin. Calculated vibrations are r²SCAN+rVV10's harmonic ones, of the whole molecule and of the surface's light atoms that it engages. A small imaginary one counts as real, and any under 50 cm⁻¹ is raised to that. Estimated vibrations come from a rule of ours, which turns a gas's rigid motions into soft vibrations and is fitted to calculated ones, so their prefactors are only typical ones. On 919 calculated states, most of them outside that fit, it misses the free energy's thermal part by 12% on average (about 13-fold in a rate at 280 °C), and by far more with bulky ligands, so it's shifted to match a like calculated state where there is one. Every site is taken to cover 0.2 nm², to match the calculated one, to ignore its neighbours and to trap each molecule that strikes it while it's empty. Desorption follows from that by detailed balance. Where an earlier saddle lies between the gas and the bound molecule, desorption has to cross that too. “At once” marks a constant over kT/h, about 10¹³ s⁻¹, where this theory fails and no spread is given. A reaction's rate is how fast an unreacted site is converted for good, if that were its only reaction. A product can fall back until its by-product leaves, or until a further step uses it up, which is assumed to take a second. Only the time that a site spends unreacted is counted, so a rate can exceed that step's. The rate includes the wait for a molecule, so it can't exceed the collisions, and methods that all reach that limit may still differ on the barrier. Tunnelling, other conformers and a weakly bound molecule's free gliding are left out, so the spread isn't the whole error. These are single steps on an ideal face, and not rates of growth.", "celsius": [150, 250, 350, 450], "gas_pressure_Pa": 10, "log10_collisions_with_a_site_per_second": [4.3, 4.2, 4.2, 4.2], "the_whole_molecule": {"vibrations": "calculated", "entropy_of_adsorption_J_per_mol_K_at_250_C_and_1_bar": -193, "desorption": {"log10_prefactor_per_second_at_250_C": 17.6, "arrhenius_activation_energy_eV_at_250_C": {"r²SCAN+rVV10": 1.32, "HSE06-D3(BJ)": 1.23, "ωB97M-V": 1.22}, "log10_rate_constant_per_second": {"r²SCAN+rVV10": [1.7, 4.8, 6.7, 7.8], "rev-vdW-DF2": [5.7, 7.2, 8.2, 8.9], "optB88-vdW": [4.1, 6.6, 8.0, 8.8], "HSE06-D3(BJ)": [3.1, 6.0, 7.8, 8.8], "ωB97M-V": [2.4, 5.3, 7.0, 8.0], "spread": [4.0, 2.4, 1.5, 1.1]}}, "log10_share_of_sites_taken_if_it_did_not_react": {"r²SCAN+rVV10": [0.0, -0.7, -2.8, -4.3], "rev-vdW-DF2": [-1.8, -4.2, -5.8, -6.9], "optB88-vdW": [-0.2, -2.6, -4.4, -5.7], "HSE06-D3(BJ)": [0.0, -1.8, -3.7, -5.1], "ωB97M-V": [0.0, -1.2, -3.3, -4.7], "spread": [1.8, 3.5, 3.0, 2.6]}}, "reactions": [{"equation": "O–H* + MoOF₄ → O–MoOF₃* + HF, with that O pulled off the face in the product's settled form", "vibrations": "calculated", "over_its_transition_state_from_the_bound_molecule": {"log10_prefactor_per_second_at_250_C": 12.7, "arrhenius_activation_energy_eV_at_250_C": {"r²SCAN+rVV10": 0.57, "rev-vdW-DF2": 0.48, "optB88-vdW": 0.51, "HSE06-D3(BJ)": 0.51, "ωB97M-V": 0.65}, "log10_rate_constant_per_second": {"r²SCAN+rVV10": [6.0, 7.2, 8.1, 8.7], "rev-vdW-DF2": [7.0, 8.1, 8.8, 9.4], "optB88-vdW": [6.6, 7.7, 8.5, 9.1], "HSE06-D3(BJ)": [6.6, 7.8, 8.6, 9.1], "ωB97M-V": [5.0, 6.4, 7.4, 8.2], "spread": [2.0, 1.7, 1.4, 1.2]}}, "log10_reverse_rate_constant_per_second": {"r²SCAN+rVV10": [11.2, 11.4, 11.6, 11.7], "rev-vdW-DF2": [11.1, 11.4, 11.5, 11.6], "optB88-vdW": [11.1, 11.3, 11.5, 11.6], "HSE06-D3(BJ)": [10.1, 10.6, 10.9, 11.1], "ωB97M-V": [10.6, 10.9, 11.1, 11.3], "spread": [1.1, 0.8, 0.7, 0.6]}, "desorption_of_its_by_product": {"log10_prefactor_per_second_at_250_C": 16.0, "arrhenius_activation_energy_eV_at_250_C": {"r²SCAN+rVV10": 0.52, "rev-vdW-DF2": 0.36, "optB88-vdW": 0.41, "HSE06-D3(BJ)": 0.35, "ωB97M-V": 0.39}, "log10_rate_constant_per_second": {"r²SCAN+rVV10": [9.9, 11.1, 11.9, 12.4], "rev-vdW-DF2": [11.7, 12.5, 13.1, "at once"], "optB88-vdW": [11.1, 12.1, 12.7, 13.1], "HSE06-D3(BJ)": [11.8, 12.6, "at once", "at once"], "ωB97M-V": [11.4, 12.3, 12.9, "at once"], "spread": [1.9, 1.5, null, null]}}, "log10_chance_that_a_colliding_molecule_reacts_before_it_leaves": {"r²SCAN+rVV10": [0.0, 0.0, 0.0, -0.2], "rev-vdW-DF2": [-0.1, -0.5, -1.2, -1.7], "optB88-vdW": [0.0, -0.1, -0.3, -0.9], "HSE06-D3(BJ)": [0.0, 0.0, -0.1, -0.4], "ωB97M-V": [0.0, 0.0, -0.3, -0.8], "spread": [0.1, 0.5, 1.2, 1.5]}, "log10_rate_per_site_per_second_if_it_were_the_only_reaction": {"r²SCAN+rVV10": [4.1, 4.2, 4.1, 3.9], "rev-vdW-DF2": [4.2, 3.7, 3.0, 2.5], "optB88-vdW": [4.3, 4.2, 3.8, 3.3], "HSE06-D3(BJ)": [4.3, 4.2, 4.1, 3.8], "ωB97M-V": [4.2, 4.2, 3.9, 3.4], "spread": [0.2, 0.5, 1.1, 1.4]}}, {"equation": "MoOF₄ → MoOF₃* + F*", "note": "By r²SCAN+rVV10 at 150 °C its product mostly falls back, so its rate rests on the assumed further step, and would be higher if that is quicker.", "vibrations": "calculated and estimated", "over_its_transition_state_from_the_bound_molecule": {"log10_prefactor_per_second_at_250_C": 13.5, "log10_rate_constant_per_second": {"r²SCAN+rVV10": [7.2, 8.4, 9.2, 9.8], "rev-vdW-DF2": [7.3, 8.5, 9.3, 9.9], "optB88-vdW": [7.3, 8.5, 9.3, 9.9], "HSE06-D3(BJ)": [7.2, 8.4, 9.2, 9.8], "ωB97M-V": [7.0, 8.2, 9.0, 9.7], "spread": [0.3, 0.3, 0.3, 0.2]}}, "log10_rate_per_site_per_second_if_it_were_the_only_reaction": {"r²SCAN+rVV10": [-0.2, -0.9, -3.0, -4.5], "rev-vdW-DF2": [-2.1, -4.4, -6.0, -7.1], "optB88-vdW": [-0.2, -2.6, -4.4, -5.7], "HSE06-D3(BJ)": [-1.1, -2.6, -4.4, -5.8], "ωB97M-V": [-0.3, -1.5, -3.5, -4.9], "spread": [1.9, 3.5, 3.0, 2.6]}}]}, "notes_on_the_results": {"doubts": ["This is one patch of 1.5 nm² of one glass, whose sites differ from each other and from other patches'. It has a hollow about 5 Å deep. In r²SCAN+rVV10 its three water molecules gain 1.35, 1.05 and 0.44 eV in turn, so the last is too weakly bound to stay even in moist air, and the second would probably desorb in a hot, dry reactor."]}, "run_times": ["placing of the adsorbate's starts, by geometry alone: 3 s on 4 vCPUs (Intel Xeon).", "relaxations with a learned potential, and not DFT, 2 runs (123 atoms): 2 to 34 s each on one shared H100.", "anneals by molecular dynamics, and relaxations with a learned potential, and not DFT, 3 runs (121 to 123 atoms): 24 to 61 s each on one shared H100.", "search for poses with the learned potential PET-MAD-S 1.6.0 and D3 (123 atoms): 1,106 s on 16 vCPUs (AMD EPYC).", "r²SCAN+rVV10 relaxation, with the learned potential PET-MAD choosing the steps, 15 runs (117 to 123 atoms): 44 to 601 s each on 16 vCPUs (AMD EPYC, Intel Xeon).", "r²SCAN+rVV10 single point, with a search for lower electronic states, 19 runs (117 to 123 atoms): 92 to 936 s each on 16 vCPUs (AMD EPYC, Intel Xeon).", "r²SCAN+rVV10 relaxation of a molecule in the DFT code, with the learned potential PET-MAD choosing the steps, 2 runs (2 to 6 atoms): 30 s each on 8 vCPUs (AMD EPYC, Intel Xeon).", "r²SCAN+rVV10 single point of a molecule in the DFT code, with a search for lower electronic states, 2 runs (2 to 6 atoms): 35 to 47 s each on 8 vCPUs (AMD EPYC, Intel Xeon).", "search for the step's paths with the learned potential PET-MAD and D3(BJ), 3 runs (123 atoms): 3,514 to 6,120 s each on 32 vCPUs (AMD EPYC).", "first guesses at the step's saddles with the learned potential PET-MAD and D3(BJ), 3 runs (123 atoms): 464 to 519 s each on 16 vCPUs (AMD EPYC).", "searches for saddles and their ends with a learned potential, and not DFT, 9 runs (123 atoms): 39 to 405 s each on one shared H100.", "turning groups about their bonds, with no energies, 3 runs: 2 to 3 s each on 4 vCPUs (AMD EPYC, Intel Xeon).", "checks of the proposed structures with the learned potential PET-MAD and D3(BJ), 3 runs (123 atoms): 566 to 1,286 s each on 8 vCPUs (AMD EPYC, Intel Xeon).", "r²SCAN+rVV10 search for saddles and their ends in the DFT code, with the learned potential PET-MAD choosing the steps, 2 runs (123 atoms): 1,205 to 1,945 s each on 32 vCPUs (AMD EPYC, Intel Xeon).", "rev-vdW-DF2 single point of a molecule in the DFT code, with a search for lower electronic states, 2 runs (2 to 6 atoms): 19 to 29 s each on 8 vCPUs (AMD EPYC).", "optB88-vdW single point of a molecule in the DFT code, with a search for lower electronic states, 2 runs (2 to 6 atoms): 18 to 25 s each on 8 vCPUs (AMD EPYC).", "HSE06-D3(BJ) single point of a molecule in the DFT code, with a search for lower electronic states, 2 runs (2 to 6 atoms): 20 to 33 s each on 8 vCPUs (AMD EPYC).", "ωB97M-V single point of a molecule in the DFT code, with a search for lower electronic states, 2 runs (2 to 6 atoms): 39 to 58 s each on 8 vCPUs (AMD EPYC).", "rev-vdW-DF2 single point, with a search for lower electronic states, 4 runs (117 to 123 atoms): 62 to 250 s each on 16 vCPUs (AMD EPYC, Intel Xeon).", "optB88-vdW single point, with a search for lower electronic states, 4 runs (117 to 123 atoms): 67 to 105 s each on 16 vCPUs (AMD EPYC, Intel Xeon).", "HSE06-D3(BJ) single point, with a search for lower electronic states (117 atoms): 22 s on one H200.", "ωB97M-V single point, with a search for lower electronic states (117 atoms): 53 s on one H200.", "rev-vdW-DF2 single points on 5 structures in the DFT code, with a search for lower electronic states (123 atoms): 757 s on 16 vCPUs (Intel Xeon).", "optB88-vdW single points on 5 structures in the DFT code, with a search for lower electronic states (123 atoms): 304 s on 16 vCPUs (AMD EPYC).", "HSE06-D3(BJ) single points on 5 structures in the DFT code, with a search for lower electronic states (123 atoms): 9,184 s on 16 vCPUs (Intel Xeon).", "ωB97M-V single points on 5 structures in the DFT code, with a search for lower electronic states (123 atoms): 16,338 s on 16 vCPUs (Intel Xeon).", "HSE06-D3(BJ) single point, with a search for lower electronic states, 3 runs (121 to 123 atoms): 638 to 1,839 s each on 16 vCPUs (AMD EPYC, Intel Xeon).", "ωB97M-V single point, with a search for lower electronic states, 3 runs (121 to 123 atoms): 2,073 to 2,778 s each on 16 vCPUs (AMD EPYC, Intel Xeon).", "rev-vdW-DF2 single points on 4 structures in the DFT code, with a search for lower electronic states (123 atoms): 969 s on 16 vCPUs (Intel Xeon).", "optB88-vdW single points on 4 structures in the DFT code, with a search for lower electronic states (123 atoms): 823 s on 16 vCPUs (Intel Xeon).", "HSE06-D3(BJ) single points on 4 structures in the DFT code, with a search for lower electronic states (123 atoms): 1,868 s on 16 vCPUs (AMD EPYC).", "a run of the DFT code that needed more memory (123 atoms): 5,026 s on 16 vCPUs (AMD EPYC).", "ωB97M-V single points on 4 structures in the DFT code, with a search for lower electronic states (123 atoms): 10,675 s on 32 vCPUs (Intel Xeon).", "r²SCAN+rVV10 force constants by finite differences in the DFT code, 10 runs (117 to 123 atoms): 210 to 1,508 s each on 16 vCPUs (AMD EPYC, Intel Xeon).", "r²SCAN+rVV10 force constants by finite differences in the DFT code, 2 runs (2 to 6 atoms): 35 to 301 s each on 8 vCPUs (AMD EPYC, Intel Xeon)."]}